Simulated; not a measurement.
{"material": "amorphous Al₁O₁.₂₉N₀.₁₄ on Si₃Ge", "family": "amorphous insulators on silicon, germanium and other cubic channels", "design": {"channel": "Si3Ge", "host": "Al", "guest": "Al", "share": 0.1, "nitrogen": 0.1}, "what": "one periodic stack of amorphous Al₁O₁.₂₉N₀.₁₄ and Si₃Ge(001), with two interfaces", "formula": "Al58Ge24N10O88Si64", "method": "A stack is periodic, with two abrupt interfaces on Si₃Ge(001), and has no native oxide, interlayer, hydrogen or fixed charge. The insulator has just enough extra anions to take the electrons of the faces' cut bonds. The channel is an unstrained, ordered cell of eight atoms, and not a random alloy. The insulator was melted and quenched between the faces by the learned potential PET-MAD, with every mass set to 25 u, under restraints that keep the channel whole, its back bonds free of anions, the anions apart and the film unpolarised. Then r²SCAN relaxed it for up to about eight steps at one k-point, with the channel's inner planes held, and lined up the two sides by the potentials at their atoms. The insulator's edges are medians over 6 cells of the glass alone, which PET-MAD quenched and r²SCAN relaxed. They are from PBE0 with 1/ε∞ of exact exchange, in one snapshot of PET-MAD's zero-point and 300 K vibrations. The channel's edges are HSE06's at r²SCAN's lattice, with the valence edge raised as spin–orbit coupling raises r²SCAN's. The code is our DFT code, but for the channel's lattice and spin–orbit shift and the glass's ε∞, which are VASP's.", "check_against_measurements": {"summary": "This method failed its check, against internal photoemission from one group on 12 channels and photoemission from seven groups on silicon. Between channels, a change in the insulator's conduction edge over the channel's valence edge was 0.68 eV off (root mean square), where 0.5 was allowed and predicting no change gives 0.70. A change of insulator was 0.69 eV off for electrons, against 0.64, and 0.87 for holes, against 0.92. Without silica, both were about twice as far off as predicting no change. Against internal photoemission, the conduction edges of insulators other than silica lay 0.5 eV too low on silicon, on average, and 0.5 eV too high on germanium. Barriers for holes were 0.7 eV too high on average, and Al₂O₃'s and HfO₂'s on silicon 0.9 to 2.3 eV too high. Nine of the alloy channels weren't compared, SiGe among them. The channel's gap, which the barrier for electrons subtracts, is unchecked, as are the density, the permittivity and the bonds.", "properties": {}}, "caveats": ["The potential feels no long-range field, and it sets where the ions near the interface end up, and so the interface's dipole. Melting eight pairs again in r²SCAN moved their mean barriers by up to 0.7 eV, and the standard errors leave that out.", "A stack has a gap if r²SCAN gives it over 0.3 eV at its one k-point. The others are averaged in, and the mean is unsound if they are the majority.", "By our own rule, a cell is partly crystallised if its cations' strongest Bragg peak is over half a perfect crystal's. Glassy ones have 0.15 to 0.4 of it, and some lie between.", "The hybrid's gaps of these glasses can miss those of real films by about 2 eV either way. Silica's is 9.9 eV against a measured 8.9 (Afanas'ev and Stesmans, 2000)."], "against_photoemission": "This very pair wasn't compared. In the check's Al₂O₃ on Si, the insulator's conduction edge over the channel's valence edge is 1.37 eV below the median of 4 series of measurements (whose values span 0.6 eV), and the barrier for holes is 1.87 eV above the median of 6 series of measurements (whose values span 1.0 eV). Nitrogen moves the valence edge, and this design may miss by another amount.", "this_stack": {"electron_barrier_ev": null, "hole_barrier_ev": null, "r2scan_gap_at_one_k_point_ev": 0.95}, "mean_of_all_stacks": {"electron_barrier_ev": null, "hole_barrier_ev": null, "percent_with_a_gap": 80.0}, "partly_crystallised": false, "strongest_bragg_peak_of_the_cations": 0.246, "mean_atom_of_the_channel_faces": {"bonds_to_insulator_anions": 2.0, "bonds_to_insulator_cations": 0.125, "bonds_along_the_face": 0.0, "share_with_under_four_bonds": 0.0}, "largest_force_left_ev_angstrom": 0.059, "quench_ps": 13.8, "structure_from_learned_potential": {"lattice_angstrom": [[10.99, 0.0, 0.0], [0.0, 10.99, 0.0], [0.0, 0.0, 31.931]], "sites_fractional": [["Si", 0.9768, 0.9651, 0.4324], ["Si", 0.2639, 0.2804, 0.4352], ["Si", 0.9698, 0.4788, 0.4313], ["Si", 0.2761, 0.7813, 0.4342], ["Si", 0.4847, 0.9793, 0.4286], ["Si", 0.7746, 0.2601, 0.4359], ["Si", 0.4759, 0.479, 0.4328], ["Si", 0.7602, 0.7692, 0.4285], ["Ge", 0.1227, 0.3784, 0.39], ["Si", 0.3714, 0.1302, 0.3921], ["Ge", 0.1262, 0.8703, 0.3894], ["Si", 0.3757, 0.629, 0.3913], ["Ge", 0.6226, 0.3661, 0.3926], ["Si", 0.8777, 0.1188, 0.3913], ["Ge", 0.6196, 0.8713, 0.3849], ["Si", 0.8695, 0.623, 0.3884], ["Si", 0.9997, 0.2476, 0.3464], ["Ge", 0.2492, 0.0044, 0.3459], ["Si", 0.9989, 0.7454, 0.3454], ["Ge", 0.2497, 0.5045, 0.3458], ["Si", 0.4978, 0.2458, 0.3463], ["Ge", 0.7501, 0.0026, 0.3445], ["Si", 0.4967, 0.744, 0.3439], ["Ge", 0.7453, 0.4972, 0.3454], ["Si", 0.1236, 0.1264, 0.3012], ["Si", 0.3764, 0.3736, 0.3012], ["Si", 0.1236, 0.6264, 0.3012], ["Si", 0.3764, 0.8736, 0.3012], ["Si", 0.6236, 0.1264, 0.3012], ["Si", 0.8764, 0.3736, 0.3012], ["Si", 0.6236, 0.6264, 0.3012], ["Si", 0.8764, 0.8736, 0.3012], ["Si", 0.9986, 0.0014, 0.2591], ["Si", 0.2514, 0.2486, 0.2591], ["Si", 0.9986, 0.5014, 0.2591], ["Si", 0.2514, 0.7486, 0.2591], ["Si", 0.4986, 0.0014, 0.2591], ["Si", 0.7514, 0.2486, 0.2591], ["Si", 0.4986, 0.5014, 0.2591], ["Si", 0.7514, 0.7486, 0.2591], ["Ge", 0.1236, 0.3736, 0.2161], ["Si", 0.3764, 0.1264, 0.2161], ["Ge", 0.1236, 0.8736, 0.2161], ["Si", 0.3764, 0.6264, 0.2161], ["Ge", 0.6236, 0.3736, 0.2161], ["Si", 0.8764, 0.1264, 0.2161], ["Ge", 0.6236, 0.8736, 0.2161], ["Si", 0.8764, 0.6264, 0.2161], ["Si", 0.9986, 0.2486, 0.1721], ["Ge", 0.2514, 0.0014, 0.1721], ["Si", 0.9986, 0.7486, 0.1721], ["Ge", 0.2514, 0.5014, 0.1721], ["Si", 0.4986, 0.2486, 0.1721], ["Ge", 0.7514, 0.0014, 0.1721], ["Si", 0.4986, 0.7486, 0.1721], ["Ge", 0.7514, 0.5014, 0.1721], ["Si", 0.1236, 0.1264, 0.1291], ["Si", 0.3764, 0.3736, 0.1291], ["Si", 0.1236, 0.6264, 0.1291], ["Si", 0.3764, 0.8736, 0.1291], ["Si", 0.6236, 0.1264, 0.1291], ["Si", 0.8764, 0.3736, 0.1291], ["Si", 0.6236, 0.6264, 0.1291], ["Si", 0.8764, 0.8736, 0.1291], ["Si", 0.0064, 0.9994, 0.0877], ["Si", 0.2478, 0.249, 0.0864], ["Si", 0.9984, 0.5031, 0.0886], ["Si", 0.2538, 0.7494, 0.0863], ["Si", 0.5066, 0.9981, 0.087], ["Si", 0.7524, 0.2476, 0.0858], ["Si", 0.5066, 0.4993, 0.087], ["Si", 0.7482, 0.7488, 0.0861], ["Ge", 0.1203, 0.3826, 0.0443], ["Si", 0.3823, 0.1254, 0.0472], ["Ge", 0.1345, 0.881, 0.0426], ["Si", 0.3959, 0.637, 0.0461], ["Ge", 0.6261, 0.3707, 0.0407], ["Si", 0.8873, 0.1263, 0.0462], ["Ge", 0.6388, 0.884, 0.0407], ["Si", 0.8783, 0.6246, 0.0454], ["Si", 0.9937, 0.2578, 0.0021], ["Ge", 0.2943, 0.9857, 0.9971], ["Si", 0.9883, 0.7666, 0.0062], ["Ge", 0.2838, 0.4895, 0.008], ["Si", 0.476, 0.2623, 0.0024], ["Ge", 0.8, 0.9886, 0.9954], ["Si", 0.5035, 0.7697, 0.9992], ["Ge", 0.7847, 0.4734, 0.9945], ["Al", 0.7762, 0.3327, 0.5306], ["Al", 0.214, 0.6731, 0.5246], ["O", 0.3969, 0.8623, 0.9851], ["O", 0.4328, 0.0147, 0.7851], ["O", 0.9637, 0.2289, 0.8946], ["O", 0.4125, 0.5227, 0.6816], ["Al", 0.4886, 0.1, 0.74], ["N", 0.4023, 0.1955, 0.6071], ["O", 0.7477, 0.0264, 0.6138], ["Al", 0.9139, 0.4711, 0.8165], ["O", 0.022, 0.0039, 0.4788], ["O", 0.2682, 0.543, 0.9516], ["O", 0.0668, 0.8534, 0.6902], ["O", 0.9841, 0.9278, 0.883], ["O", 0.8764, 0.3212, 0.9737], ["Al", 0.0268, 0.347, 0.6641], ["Al", 0.5045, 0.464, 0.8553], ["Al", 0.9097, 0.8524, 0.7107], ["O", 0.6175, 0.3709, 0.8329], ["O", 0.9259, 0.3807, 0.544], ["Al", 0.2743, 0.3113, 0.6102], ["Al", 0.8744, 0.8998, 0.9209], ["O", 0.6563, 0.112, 0.809], ["Al", 0.2703, 0.4851, 0.713], ["N", 0.9027, 0.8629, 0.9783], ["O", 0.2983, 0.056, 0.9479], ["O", 0.8297, 0.3076, 0.8263], ["O", 0.26, 0.7127, 0.6728], ["Al", 0.849, 0.5547, 0.7152], ["Al", 0.6626, 0.2733, 0.7082], ["Al", 0.01, 0.2879, 0.5798], ["O", 0.8683, 0.8652, 0.4417], ["O", 0.3711, 0.3806, 0.4481], ["Al", 0.3083, 0.9107, 0.7951], ["Al", 0.0879, 0.6837, 0.6808], ["O", 0.1487, 0.0708, 0.7272], ["Al", 0.1347, 0.4762, 0.8693], ["Al", 0.1141, 0.5394, 0.6002], ["O", 0.4794, 0.1081, 0.8825], ["O", 0.7869, 0.9776, 0.5206], ["O", 0.3827, 0.8814, 0.4465], ["O", 0.5626, 0.5883, 0.8821], ["O", 0.0569, 0.6773, 0.6256], ["O", 0.007, 0.1469, 0.5453], ["O", 0.7599, 0.8601, 0.6834], ["O", 0.1949, 0.2817, 0.6585], ["Al", 0.3563, 0.7368, 0.7189], ["N", 0.5433, 0.2626, 0.751], ["O", 0.2469, 0.5896, 0.8534], ["O", 0.9979, 0.543, 0.4756], ["Al", 0.7936, 0.8263, 0.5453], ["O", 0.4305, 0.9348, 0.5809], ["O", 0.7178, 0.2751, 0.5804], ["O", 0.6574, 0.829, 0.577], ["O", 0.8899, 0.4207, 0.6876], ["Al", 0.7906, 0.1821, 0.6209], ["Al", 0.5488, 0.2322, 0.9108], ["O", 0.6278, 0.3853, 0.6729], ["O", 0.2806, 0.9539, 0.6474], ["Al", 0.1164, 0.2158, 0.9157], ["O", 0.5722, 0.0329, 0.4647], ["Al", 0.0807, 0.008, 0.8516], ["Al", 0.6631, 0.0777, 0.5051], ["O", 0.1465, 0.9434, 0.8039], ["O", 0.4188, 0.4766, 0.8072], ["N", 0.0583, 0.3991, 0.8284], ["Al", 0.9113, 0.3337, 0.7355], ["Al", 0.3312, 0.4024, 0.9315], ["N", 0.5662, 0.1001, 0.5507], ["O", 0.0516, 0.2821, 0.7179], ["Al", 0.7595, 0.0667, 0.7602], ["O", 0.8865, 0.4791, 0.7629], ["Al", 0.5997, 0.9786, 0.5916], ["Al", 0.6861, 0.0106, 0.6711], ["O", 0.5742, 0.7055, 0.9612], ["O", 0.8806, 0.3615, 0.4426], ["O", 0.0679, 0.6139, 0.5504], ["Al", 0.9481, 0.0097, 0.5265], ["Al", 0.5684, 0.7019, 0.593], ["Al", 0.3282, 0.0424, 0.895], ["O", 0.6316, 0.0278, 0.7263], ["Al", 0.681, 0.2692, 0.7934], ["O", 0.5696, 0.6115, 0.5489], ["O", 0.2312, 0.7715, 0.9134], ["N", 0.3698, 0.3612, 0.9848], ["Al", 0.8332, 0.2043, 0.9292], ["Al", 0.5498, 0.2501, 0.5773], ["Al", 0.1581, 0.6537, 0.9365], ["Al", 0.3408, 0.6038, 0.6405], ["O", 0.3699, 0.1218, 0.7012], ["O", 0.9355, 0.6868, 0.708], ["Al", 0.7462, 0.3912, 0.8657], ["Al", 0.8872, 0.6085, 0.9029], ["O", 0.5414, 0.9913, 0.6467], ["Al", 0.3188, 0.8481, 0.6042], ["Al", 0.0497, 0.7618, 0.5786], ["O", 0.7734, 0.5427, 0.9427], ["Al", 0.9787, 0.257, 0.8392], ["O", 0.1806, 0.1075, 0.8808], ["O", 0.3454, 0.7544, 0.8118], ["O", 0.8226, 0.6706, 0.5378], ["O", 0.7434, 0.2194, 0.489], ["O", 0.264, 0.0665, 0.5341], ["Al", 0.399, 0.0776, 0.5581], ["Al", 0.4111, 0.3303, 0.7781], ["Al", 0.5806, 0.5274, 0.679], ["N", 0.895, 0.9698, 0.7509], ["Al", 0.1626, 0.1795, 0.5248], ["O", 0.4561, 0.3674, 0.8985], ["Al", 0.6601, 0.6551, 0.9191], ["O", 0.0113, 0.119, 0.8151], ["Al", 0.9158, 0.5382, 0.5222], ["O", 0.0272, 0.4215, 0.6148], ["O", 0.394, 0.2318, 0.8191], ["O", 0.2099, 0.74, 0.4769], ["Al", 0.4948, 0.1116, 0.8257], ["O", 0.9432, 0.2243, 0.6272], ["O", 0.5413, 0.1974, 0.9632], ["O", 0.9504, 0.8727, 0.5604], ["O", 0.1721, 0.2884, 0.568], ["O", 0.7579, 0.4744, 0.5072], ["N", 0.7861, 0.2363, 0.7486], ["O", 0.619, 0.6494, 0.6424], ["O", 0.5065, 0.7606, 0.7095], ["O", 0.7993, 0.7496, 0.9079], ["Al", 0.2013, 0.9413, 0.6978], ["Al", 0.3183, 0.5993, 0.803], ["Al", 0.4006, 0.074, 0.6487], ["O", 0.707, 0.2827, 0.9053], ["O", 0.1899, 0.243, 0.4764], ["O", 0.7168, 0.1708, 0.6697], ["O", 0.5319, 0.531, 0.4777], ["N", 0.798, 0.0469, 0.941], ["Al", 0.2921, 0.7653, 0.8651], ["O", 0.4125, 0.7141, 0.6097], ["O", 0.0801, 0.1926, 0.968], ["O", 0.6943, 0.7297, 0.472], ["Al", 0.4579, 0.5051, 0.5278], ["O", 0.2963, 0.6076, 0.7487], ["O", 0.2054, 0.7911, 0.569], ["Al", 0.042, 0.0291, 0.7687], ["O", 0.4953, 0.3691, 0.5494], ["O", 0.2876, 0.8691, 0.7384], ["Al", 0.6714, 0.6063, 0.5049], ["O", 0.3266, 0.9248, 0.8577], ["O", 0.3166, 0.5635, 0.5321], ["O", 0.1957, 0.3569, 0.9049], ["O", 0.1314, 0.523, 0.6893], ["Al", 0.649, 0.7442, 0.6889], ["O", 0.0683, 0.6716, 0.9795], ["O", 0.2888, 0.3449, 0.7395], ["O", 0.0479, 0.5787, 0.9034], ["N", 0.8267, 0.5304, 0.8591], ["O", 0.6954, 0.6032, 0.7132], ["Al", 0.2084, 0.22, 0.7111], ["O", 0.2656, 0.4886, 0.6123]]}, "structure_after_r2scan": {"lattice_angstrom": [[10.99, 0.0, 0.0], [0.0, 10.99, 0.0], [0.0, 0.0, 31.931]], "sites_fractional": [["Si", 0.9712, 0.962, 0.4308], ["Si", 0.259, 0.2791, 0.4328], ["Si", 0.9654, 0.481, 0.4295], ["Si", 0.2737, 0.7811, 0.4316], ["Si", 0.4806, 0.9807, 0.426], ["Si", 0.7725, 0.261, 0.4342], ["Si", 0.4713, 0.4765, 0.4311], ["Si", 0.7551, 0.7659, 0.4261], ["Ge", 0.1191, 0.3802, 0.389], ["Si", 0.3675, 0.1306, 0.3909], ["Ge", 0.1227, 0.8703, 0.3882], ["Si", 0.3747, 0.6286, 0.3905], ["Ge", 0.6196, 0.3652, 0.3921], ["Si", 0.8756, 0.1183, 0.391], ["Ge", 0.6167, 0.872, 0.3835], ["Si", 0.8666, 0.6228, 0.3867], ["Si", 0.9978, 0.247, 0.3458], ["Ge", 0.2481, 0.0032, 0.3448], ["Si", 0.9975, 0.7446, 0.3443], ["Ge", 0.2497, 0.5041, 0.3448], ["Si", 0.4958, 0.2447, 0.3454], ["Ge", 0.75, 0.0024, 0.3437], ["Si", 0.4954, 0.743, 0.3429], ["Ge", 0.7437, 0.4952, 0.3444], ["Si", 0.1236, 0.1264, 0.3012], ["Si", 0.3764, 0.3736, 0.3012], ["Si", 0.1236, 0.6264, 0.3012], ["Si", 0.3764, 0.8736, 0.3012], ["Si", 0.6236, 0.1264, 0.3012], ["Si", 0.8764, 0.3736, 0.3012], ["Si", 0.6236, 0.6264, 0.3012], ["Si", 0.8764, 0.8736, 0.3012], ["Si", 0.9986, 0.0014, 0.2591], ["Si", 0.2514, 0.2486, 0.2591], ["Si", 0.9986, 0.5014, 0.2591], ["Si", 0.2514, 0.7486, 0.2591], ["Si", 0.4986, 0.0014, 0.2591], ["Si", 0.7514, 0.2486, 0.2591], ["Si", 0.4986, 0.5014, 0.2591], ["Si", 0.7514, 0.7486, 0.2591], ["Ge", 0.1236, 0.3736, 0.2161], ["Si", 0.3764, 0.1264, 0.2161], ["Ge", 0.1236, 0.8736, 0.2161], ["Si", 0.3764, 0.6264, 0.2161], ["Ge", 0.6236, 0.3736, 0.2161], ["Si", 0.8764, 0.1264, 0.2161], ["Ge", 0.6236, 0.8736, 0.2161], ["Si", 0.8764, 0.6264, 0.2161], ["Si", 0.9986, 0.2486, 0.1721], ["Ge", 0.2514, 0.0014, 0.1721], ["Si", 0.9986, 0.7486, 0.1721], ["Ge", 0.2514, 0.5014, 0.1721], ["Si", 0.4986, 0.2486, 0.1721], ["Ge", 0.7514, 0.0014, 0.1721], ["Si", 0.4986, 0.7486, 0.1721], ["Ge", 0.7514, 0.5014, 0.1721], ["Si", 0.1236, 0.1264, 0.1291], ["Si", 0.3764, 0.3736, 0.1291], ["Si", 0.1236, 0.6264, 0.1291], ["Si", 0.3764, 0.8736, 0.1291], ["Si", 0.6236, 0.1264, 0.1291], ["Si", 0.8764, 0.3736, 0.1291], ["Si", 0.6236, 0.6264, 0.1291], ["Si", 0.8764, 0.8736, 0.1291], ["Si", 0.0072, 0.9983, 0.0873], ["Si", 0.2467, 0.2488, 0.086], ["Si", 0.9986, 0.502, 0.0881], ["Si", 0.2533, 0.7496, 0.086], ["Si", 0.5062, 0.9973, 0.0866], ["Si", 0.7525, 0.2472, 0.0857], ["Si", 0.5062, 0.4996, 0.0863], ["Si", 0.7463, 0.7488, 0.0856], ["Ge", 0.117, 0.3803, 0.0426], ["Si", 0.38, 0.1233, 0.0466], ["Ge", 0.1314, 0.8773, 0.0412], ["Si", 0.3916, 0.6344, 0.0447], ["Ge", 0.6236, 0.3675, 0.0399], ["Si", 0.8837, 0.1217, 0.0457], ["Ge", 0.6348, 0.8818, 0.0391], ["Si", 0.8776, 0.624, 0.0453], ["Si", 0.9886, 0.2526, 0.0016], ["Ge", 0.2919, 0.9836, 0.9966], ["Si", 0.9847, 0.7629, 0.0046], ["Ge", 0.2816, 0.485, 0.0067], ["Si", 0.4738, 0.2579, 0.0016], ["Ge", 0.7966, 0.9846, 0.9944], ["Si", 0.4968, 0.7674, 0.9981], ["Ge", 0.7816, 0.4712, 0.9952], ["Al", 0.7733, 0.3308, 0.5293], ["Al", 0.2041, 0.674, 0.5214], ["O", 0.3929, 0.8613, 0.982], ["O", 0.4283, 0.0033, 0.7832], ["O", 0.9577, 0.2197, 0.8933], ["O", 0.4065, 0.5155, 0.6785], ["Al", 0.4828, 0.092, 0.7387], ["N", 0.395, 0.1886, 0.6056], ["O", 0.7354, 0.0198, 0.6109], ["Al", 0.9072, 0.4615, 0.8154], ["O", 0.0169, 0.9963, 0.4776], ["O", 0.2614, 0.5348, 0.9491], ["O", 0.06, 0.8496, 0.6869], ["O", 0.9725, 0.9177, 0.8802], ["O", 0.8714, 0.3155, 0.9727], ["Al", 0.0444, 0.3772, 0.6689], ["Al", 0.4988, 0.4541, 0.8546], ["Al", 0.9034, 0.8476, 0.7078], ["O", 0.611, 0.3612, 0.8311], ["O", 0.9207, 0.3826, 0.5439], ["Al", 0.2704, 0.3078, 0.6086], ["Al", 0.8659, 0.8923, 0.9199], ["O", 0.6504, 0.1019, 0.8062], ["Al", 0.2706, 0.4756, 0.7112], ["N", 0.8973, 0.858, 0.9767], ["O", 0.2893, 0.0529, 0.9463], ["O", 0.8234, 0.2991, 0.8241], ["O", 0.252, 0.7041, 0.6723], ["Al", 0.8424, 0.5517, 0.7149], ["Al", 0.6556, 0.2659, 0.7061], ["Al", 0.0023, 0.2833, 0.5797], ["O", 0.8622, 0.8624, 0.4397], ["O", 0.3662, 0.3788, 0.446], ["Al", 0.3015, 0.903, 0.7939], ["Al", 0.0823, 0.6803, 0.6786], ["O", 0.1404, 0.0664, 0.7251], ["Al", 0.1273, 0.4653, 0.8683], ["Al", 0.1075, 0.5328, 0.5957], ["O", 0.4734, 0.098, 0.881], ["O", 0.7798, 0.9761, 0.519], ["O", 0.3799, 0.8815, 0.444], ["O", 0.5586, 0.5777, 0.8811], ["O", 0.0527, 0.6695, 0.6234], ["O", 0.9998, 0.1487, 0.5407], ["O", 0.753, 0.8549, 0.6804], ["O", 0.1979, 0.2883, 0.6592], ["Al", 0.3475, 0.7304, 0.7184], ["N", 0.5383, 0.2543, 0.7492], ["O", 0.2393, 0.5801, 0.8513], ["O", 0.9914, 0.5442, 0.4742], ["Al", 0.786, 0.826, 0.5443], ["O", 0.4221, 0.9314, 0.5774], ["O", 0.7063, 0.2731, 0.5775], ["O", 0.6471, 0.8254, 0.5744], ["O", 0.8909, 0.422, 0.6869], ["Al", 0.7796, 0.1757, 0.6174], ["Al", 0.5431, 0.2219, 0.91], ["O", 0.6249, 0.3832, 0.6726], ["O", 0.2724, 0.9486, 0.6451], ["Al", 0.1108, 0.2043, 0.9149], ["O", 0.5688, 0.0345, 0.4618], ["Al", 0.0709, 0.9986, 0.85], ["Al", 0.6572, 0.0774, 0.5029], ["O", 0.1398, 0.9365, 0.802], ["O", 0.4138, 0.4671, 0.8062], ["N", 0.0516, 0.3898, 0.8264], ["Al", 0.9048, 0.3276, 0.7334], ["Al", 0.3246, 0.3933, 0.9304], ["N", 0.557, 0.0991, 0.548], ["O", 0.0509, 0.2848, 0.7178], ["Al", 0.7528, 0.0584, 0.7579], ["O", 0.8757, 0.4726, 0.762], ["Al", 0.5887, 0.9748, 0.5886], ["Al", 0.6771, 0.0049, 0.6679], ["O", 0.5651, 0.7029, 0.9593], ["O", 0.8777, 0.3627, 0.441], ["O", 0.0594, 0.6132, 0.5481], ["Al", 0.9421, 0.0083, 0.5247], ["Al", 0.5593, 0.6989, 0.591], ["Al", 0.3206, 0.0326, 0.8939], ["O", 0.6248, 0.0209, 0.7234], ["Al", 0.6761, 0.2604, 0.7914], ["O", 0.5608, 0.6072, 0.5473], ["O", 0.2213, 0.7639, 0.9106], ["N", 0.3679, 0.357, 0.9834], ["Al", 0.8275, 0.1977, 0.929], ["Al", 0.5391, 0.248, 0.5754], ["Al", 0.1509, 0.6453, 0.9347], ["Al", 0.3336, 0.601, 0.6385], ["O", 0.3632, 0.1129, 0.7], ["O", 0.9322, 0.6817, 0.7065], ["Al", 0.7396, 0.3819, 0.8642], ["Al", 0.8794, 0.5996, 0.9019], ["O", 0.5317, 0.9824, 0.6442], ["Al", 0.3103, 0.8465, 0.601], ["Al", 0.0417, 0.7591, 0.5774], ["O", 0.7672, 0.5364, 0.9424], ["Al", 0.9724, 0.2482, 0.8381], ["O", 0.1723, 0.0962, 0.8789], ["O", 0.3365, 0.745, 0.8095], ["O", 0.8138, 0.6701, 0.5359], ["O", 0.7396, 0.2194, 0.4869], ["O", 0.2548, 0.0654, 0.5318], ["Al", 0.39, 0.0752, 0.5555], ["Al", 0.4076, 0.3212, 0.7772], ["Al", 0.5747, 0.5244, 0.6774], ["N", 0.8886, 0.9632, 0.7481], ["Al", 0.1547, 0.1798, 0.5224], ["O", 0.4483, 0.3556, 0.8965], ["Al", 0.6528, 0.6474, 0.9189], ["O", 0.0028, 0.1104, 0.8134], ["Al", 0.907, 0.5373, 0.5203], ["O", 0.0252, 0.4158, 0.6153], ["O", 0.3877, 0.2176, 0.8162], ["O", 0.2049, 0.7418, 0.4741], ["Al", 0.4896, 0.0992, 0.8245], ["O", 0.9303, 0.2068, 0.6205], ["O", 0.5365, 0.1903, 0.9622], ["O", 0.9427, 0.8707, 0.5593], ["O", 0.1652, 0.285, 0.5671], ["O", 0.7513, 0.4715, 0.5058], ["N", 0.7799, 0.2279, 0.7456], ["O", 0.6095, 0.6462, 0.6404], ["O", 0.4974, 0.7505, 0.7078], ["O", 0.7911, 0.7406, 0.9062], ["Al", 0.1945, 0.9371, 0.6958], ["Al", 0.3123, 0.5886, 0.8016], ["Al", 0.3931, 0.0678, 0.6471], ["O", 0.7007, 0.2733, 0.9034], ["O", 0.1847, 0.2433, 0.4743], ["O", 0.7032, 0.1655, 0.6661], ["O", 0.5244, 0.525, 0.477], ["N", 0.7905, 0.0403, 0.9393], ["Al", 0.2859, 0.7558, 0.8633], ["O", 0.4029, 0.7122, 0.6076], ["O", 0.0725, 0.186, 0.9669], ["O", 0.6867, 0.7215, 0.4686], ["Al", 0.4465, 0.5034, 0.5266], ["O", 0.2921, 0.5979, 0.7471], ["O", 0.1961, 0.7903, 0.5664], ["Al", 0.0347, 0.0219, 0.7672], ["O", 0.4738, 0.369, 0.5512], ["O", 0.2782, 0.863, 0.7367], ["Al", 0.663, 0.6026, 0.5032], ["O", 0.3224, 0.9157, 0.8557], ["O", 0.3055, 0.5638, 0.5296], ["O", 0.1897, 0.3455, 0.9034], ["O", 0.1271, 0.5151, 0.6886], ["Al", 0.6407, 0.741, 0.6871], ["O", 0.0606, 0.6676, 0.9767], ["O", 0.2864, 0.3375, 0.7388], ["O", 0.0407, 0.5691, 0.9015], ["N", 0.821, 0.5205, 0.8579], ["O", 0.6901, 0.6013, 0.7111], ["Al", 0.2034, 0.215, 0.7105], ["O", 0.2584, 0.4867, 0.6101]]}, "definitions": "The barrier for holes is the channel's valence edge less the insulator's, and that for electrons is the insulator's conduction edge less the channel's. By our own rule, the glass's valence edge passes over one filled level for every 20 anions, which in oxides usually puts it 0.2 to 0.7 eV under the highest, and with nitrogen can put it further. Its conduction edge passes over up to as many empty levels that are spread over fewer than ten atoms.", "notes_on_the_results": {"why_null": "On silicon, melts by this potential put the conduction edges of Al₂O₃, AlN and ZrO₂ 0.9 to 1.7 eV below those from internal photoemission. Si₃Ge wasn't compared, but its faces are mostly silicon, so its barriers are left null too where the cations are mostly Al or mostly Zr."}, "run_times": ["r²SCAN and HSE06 on the channel's crystal in our DFT code (8 atoms): 120 s on 16 vCPUs (Intel Xeon).", "melt, quench and vibrations of the glass with PET-MAD, 6 runs (124 atoms): 1,336 to 3,092 s each on 4 vCPUs (AMD EPYC, Intel Xeon).", "r²SCAN relaxation of the glass in our DFT code, 6 runs (124 atoms): 96 to 401 s each on 16 vCPUs (AMD EPYC, Intel Xeon).", "levels of the glass in our DFT code, once with HSE06 and twice with dielectric-dependent PBE0, 6 runs (124 atoms): 102 to 258 s each on 16 vCPUs (AMD EPYC, Intel Xeon).", "melt and quench of the insulator on the channel with PET-MAD, 10 runs (244 atoms): 1,155 to 2,596 s each on 16 vCPUs (AMD EPYC).", "r²SCAN relaxation of the stack in our DFT code, 10 runs (244 atoms): 117 to 360 s each on 16 vCPUs (AMD EPYC, Intel Xeon)."]}